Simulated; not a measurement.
{"formula": "Sc2Mg3Ag2Au", "space_group": "P-4m2", "property": "Bader charges", "method": {"name": "r²SCAN, with Bader's analysis of the density", "program": "our DFT code", "known_error": "In our tests on over 100 crystals, our DFT code's and VASP's mean charges of an element differed by 0.01 e in the median, and by about 0.3 e at most, in perchlorates, where our DFT code's match a calculation with all the electrons."}, "notes": ["Sites are numbered by element in the order of the structure's list, and are given only where an element's atoms differ by 0.05 e or more.", "A Bader charge is not an oxidation state: in a salt it's usually smaller, and in an alloy it also counts how the atoms share the space.", "Our own script averages the atoms' charges, and gives any maximum of the density on a bond between two like atoms of a non-metal or metalloid to those atoms.", "Electrons between the atoms, as in an electride, count as an atom's unless the density has a maximum there.", "The values leave out spin–orbit coupling."], "structure": {"cell": {"a": 4.759, "c": 6.845}, "sites": [["Sc", "2g", 0, 0.5, 0.2691], ["Mg", "1a", 0, 0, 0], ["Mg", "2g", 0, 0.5, 0.7434], ["Ag", "1b", 0.5, 0.5, 0], ["Ag", "1d", 0, 0, 0.5], ["Au", "1c", 0.5, 0.5, 0.5]], "relaxed_in": "r²SCAN", "starting_structure": "a calculated one from the Open Quantum Materials Database"}, "values": {"mean_charges_e": {"Sc": 1.46, "Mg": 1.22, "Ag": -2.29, "Au": -2.02}, "charges_of_unlike_sites_e": {"Mg1": 0.66, "Mg2": 1.51, "Ag1": -2.45, "Ag2": -2.13}, "mean_basin_volumes_Å3": {"Sc": 12.6, "Mg": 9.1, "Ag": 35.5, "Au": 31.6}}, "ground_state": {"method": "r²SCAN", "program": "our DFT code", "energy_above_hull_meV_per_atom": 42, "magnetic_order": "none"}, "run_times": {"this_property": ["Our DFT code, r²SCAN single point with Bader charges (8 atoms, 576 k-points): 31 s on 4 vCPUs (AMD EPYC)."]}}